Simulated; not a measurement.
{"what": "the F 1s, Si 2p and O 1s XPS lines at a defect", "defect": "a dangling bond on Si, backed by three Si", "passivant": "F", "place": "0.8 Å into the Si from interface 2, Si(001) under SiO₂", "stack": "SiO₂ on Si(001)", "series": ["XPS lines: F on the dangling bonds in a stack of SiO₂ on Si(001)"], "model": "The clean cell has 258 atoms and is 12.2 × 12.2 Å in the plane. It repeats 18 Å of Si and 12 Å of amorphous SiO₂, with no vacuum. In the plane the Si has r²SCAN's lattice constant (a = 5.444 Å). The film is one small, fully bonded network of about 2.3 g/cm³, which stands in for the glass. The channel's atoms with one, two and three bonds to O number 2, 6 and 2 at interface 1, and 4, 5 and 2 at interface 2. The cell is one of 48 networks that were annealed by switching bonds under a model of springs, with six H atoms on chosen sorts of site. The learned potential PET-MAD relaxed the lowest, and r²SCAN chose among eight for a low energy, a clean gap, a small field in the channel and a usual density. The cell was aged until 47 anneals and pushes with PET-MAD proposed nothing that r²SCAN put 0.01 eV lower. r²SCAN then relaxed its atoms and its period. A real interface has many local structures, and this is only one.", "method": "XPS binding energies by ΔSCF in VASP 6.6.1, with plane waves to 420 eV and PAW potentials, in the screened hybrid HSE06, the meta-GGA r²SCAN and the GGA PBEsol, each self-consistent. A binding energy is the total energy with one core electron taken from one atom, less the ground state's, with the atoms held. The valence electrons relax about the hole. The hole is spherical and has no spin, and the other core electrons are frozen, so there are no multiplets, spin–orbit splittings, satellites or widths. The structures were relaxed beforehand in our DFT code's HSE06. The runs have the one k-point (¼, ¼, ¼). The electron leaves the cell, and the hole's periodic images are removed by this study's own solution of Komsa and Pasquarello's model, with the layers' calculated optical permittivities. That leaves a lone hole at its nearest interface, with the thick layer on each side going on for ever, and with any layer of under 8.5 Å between them as it is. No layer has free carriers. The defect has the lowest form that a search found near its site, from starts that were built by rule or proposed by learned potentials. It's named as it was built, and its bonds show what it became. Only a few of the added and near atoms have a hole. Most near ones were picked for a bond to an added atom or for the largest change of their potential in our DFT code, so they aren't typical. Each charge has the spin that a search for lower electronic states found in our DFT code, and keeps it with the hole. Of the charges that stayed at the defect, those given are up to three that HSE06 has lowest as the Fermi level crosses the gap of Si, with the one at its top, and the neutral one of a bare O vacancy. None under −4 was tried, and those over +4 only for some impurities and added protons. The defect's own images are removed by that model too, with static permittivities, and its cell is lined up with the clean stack at the far atoms. The PAW files are F, H, O and Si_GW. VASP's warning from BRMIX comes once, as a charged cell's run starts from neutral atoms' densities, and is harmless there. Where mixing didn't settle, a run went on by direct minimisation, and any error from FEXCP is that first try's.", "known_errors": "Against measurements, this study's HSE06 values (r²SCAN's at metals) were off on average by 0.32 eV (28.4%) in 55 shifts of atoms at interfaces or defects (with the right sign in 50 of the 51 of 0.3 eV or more), 0.33 eV (12.1%) in 16 shifts between layers (with the right sign in 16 of the 16 of 0.3 eV or more) and 0.42 eV (42% of a typical shift of 1 eV) in 38 lines counted from another element's or from a metal's Fermi level. Our marks are 25% with nine right signs in ten for each of the first two groups, and 0.5 eV for the third. By those, the first misses. Without GeO₂'s values, whose miss led us to change Ge's PAW file, the first group was 0.29 eV (26.6%) off, and the first misses. 49 more measured values have no calculated one. A measured peak's assignment to a bonding is itself often inferred, and some were measured on another shell, as Ga's and Ge's 3d. Of the shifts in the first two groups, Si's 36 were 0.20 eV (10.8%) off; O's 12 were 0.50 eV (32.1%) off. As a test of the frozen core, HSE06's shifts between gas molecules were set against all-electron ΔSCF in PySCF: F 1s was, on average over 9 shifts, 0.05 eV (3%) off, mostly too large; Si 2p was, on average over 5 shifts, 0.26 eV (12%) too large; O 1s was, on average over 15 shifts, 0.02 eV (1%) off. In r²SCAN, a cell of twice the area moved six shifts in three clean stacks by up to 0.04 eV (4% of a shift of 1 eV), and a 4 × 4 mesh of k-points by up to 0.01. A shift between two layers includes this model's interface dipole. Its error can only be judged from the band offsets, which have the functional's own error too. In our DFT code's HSE06 its barrier for holes from Si into amorphous SiO₂, as a mean over its interfaces, is 0.74 eV (17%) under the median of 4 laboratories' measurements. Over this study's defects the size checks average 0.02, 0.03 and 0.07 eV at charges 0, ±1 and ±2 (about 9, 3 and 6% of the initial-state changes), though far-reaching forms have none. At ±3 and ±4, where few have one, the correction for the defect's images averages 0.4 eV (25%). No higher charge has one, so those are the least sure. ", "conventions": "A shift is positive where the binding energy is higher, and counts from a layer's mean line in the clean stack: Si 2p from that of the Si and O 1s from that of the amorphous SiO₂. A mean line is that of the layer's regular inner atoms, with their mean initial state and the mean screening of up to three of them. A shift's initial-state part is that of the core's Kohn–Sham level in the ground state, and its final-state part is the rest, which comes from how the hole is screened. Each binding energy is calculated as a difference from the same line in a gas, and put on an absolute scale by the measured F 1s at 694.23 eV in HF (as given in Huang, J. Chem. Theory Comput., 20, 7990, 2024), Si 2p at 107.3 eV in SiH₄ (as given in Ozaki, arXiv:1607.05544, 2016) and O 1s at 539.9 eV in H₂O (as given in Huang, J. Chem. Theory Comput., 20, 7990, 2024). A shift uses no measured value. The valence edge of Si is its bulk's, at the layer's middle in the clean stack, in each functional's own bands, and a crystal's includes spin–orbit coupling. Its distance from this cell's last filled level is our DFT code's, with r²SCAN's for PBEsol. A measurement from the Fermi level is higher by that level's height over the edge. An IAO charge is an atom's charge in our DFT code's intrinsic atomic orbitals, in HSE06, without the hole. Atoms keep their numbers in the clean stack. A depth counts from the plane that divides two layers, which an interface's own atoms can lie on either side of. Both interfaces are Si(001) under SiO₂. Added atoms follow the last. A change is an atom's binding energy with the defect, less its own in the clean stack. Places in Å count from the defect's centre, with z across the layers.", "mean_lines_of_the_clean_stack": [{"line": "Si 2p", "layer": "Si", "inner_atoms": 90, "of_which_a_hole_counts_in_the_mean": 1, "shift_eV": "the zero", "Si 2p binding energy from the valence edge of Si, eV": {"HSE06": 99.15, "r²SCAN": 99.29, "PBEsol": 99.62}, "standard_deviation_of_their_initial_state_shifts_in_PBEsol_eV": 0.07, "slope_of_the_layer's_initial_state_shifts_along_z_in_PBEsol_eV_per_nm": 0.03, "part of the line that is screening by the other layers, in the continuum model, eV": 0.02}, {"line": "Si 2p", "layer": "amorphous SiO₂", "inner_atoms": 23, "of_which_a_hole_counts_in_the_mean": 3, "shift_eV": {"HSE06": 4.09, "r²SCAN": 4.21, "PBEsol": 3.82}, "Si 2p binding energy from the valence edge of Si, eV": {"HSE06": 103.24, "r²SCAN": 103.5, "PBEsol": 103.43}, "standard_deviation_of_their_initial_state_shifts_in_PBEsol_eV": 0.13, "slope_of_the_layer's_initial_state_shifts_along_z_in_PBEsol_eV_per_nm": 0.11, "part of the line that is screening by the other layers, in the continuum model, eV": -0.22}, {"line": "O 1s", "layer": "amorphous SiO₂", "inner_atoms": 42, "of_which_a_hole_counts_in_the_mean": 3, "shift_eV": "the zero", "O 1s binding energy from the valence edge of Si, eV": {"HSE06": 532.3, "r²SCAN": 532.63, "PBEsol": 532.79}, "standard_deviation_of_their_initial_state_shifts_in_PBEsol_eV": 0.1, "slope_of_the_layer's_initial_state_shifts_along_z_in_PBEsol_eV_per_nm": 0.11, "part of the line that is screening by the other layers, in the continuum model, eV": -0.22}], "the_same_atoms_in_the_clean_stack": [{"atom": "Si1", "place": "0.8 Å into the Si from interface 2", "bonds_angstrom": {"H137": 1.484, "Si11": 2.33, "Si13": 2.356, "Si9": 2.431}, "iao_charge": 0.08, "Si 2p shift, eV": {"HSE06": 0.08, "r²SCAN": 0.1, "PBEsol": 0.04}, "parts_of_PBEsol's_shift_eV": {"initial_state": -0.15, "final_state": 0.19}}, {"atom": "O227", "place": "2.2 Å into the amorphous SiO₂ from interface 2", "bonds_angstrom": {"Si171": 1.639, "Si173": 1.64}, "bond_angles_degrees": [160], "iao_charge": -0.91, "O 1s shift, eV": {"HSE06": -0.03, "r²SCAN": -0.05, "PBEsol": -0.04}, "parts_of_PBEsol's_shift_eV": {"initial_state": 0.39, "final_state": -0.43}}], "with_the_defect": [{"charge": "0", "net_spin_moment_mu_B": 0, "Fermi levels at which our DFT code's HSE06 has it lowest of the charges that stayed at the defect, in eV over the valence edge of Si where that layer comes nearest, in a gap of 1.13 eV": [0.0, 1.13], "place": "at interface 2", "new_bonds_angstrom": {"Si1–F259": 1.61}, "atoms_with_a_hole": [{"atom": "F259", "which": "added", "place": "0.7 Å into the amorphous SiO₂ from interface 2", "bonds_angstrom": {"Si1": 1.606}, "iao_charge": -0.53, "F 1s binding energy from the valence edge of Si, eV": {"HSE06": 684.95, "r²SCAN": 685.31, "PBEsol": 685.4}}, {"atom": "Si1", "which": "bonded to the added F", "place": "0.8 Å into the Si from interface 2", "bonds_angstrom": {"F259": 1.606, "Si11": 2.328, "Si13": 2.359, "Si9": 2.431}, "iao_charge": 0.62, "Si 2p shift, eV": {"HSE06": 1.1, "r²SCAN": 1.1, "PBEsol": 0.96}, "parts_of_PBEsol's_shift_eV": {"initial_state": 0.65, "final_state": 0.31}, "change_eV": {"HSE06": 1.01, "r²SCAN": 1.0, "PBEsol": 0.92}, "parts_of_PBEsol's_change_eV": {"initial_state": 0.8, "final_state": 0.12}}, {"atom": "O227", "which": "3.3 Å from the defect's centre", "place": "2.2 Å into the amorphous SiO₂ from interface 2", "bonds_angstrom": {"Si171": 1.632, "Si173": 1.633}, "bond_angles_degrees": [163], "iao_charge": -0.9, "O 1s shift, eV": {"HSE06": -0.14, "r²SCAN": -0.14, "PBEsol": -0.14}, "parts_of_PBEsol's_shift_eV": {"initial_state": 0.21, "final_state": -0.35}, "change_eV": {"HSE06": -0.11, "r²SCAN": -0.1, "PBEsol": -0.09}, "parts_of_PBEsol's_change_eV": {"initial_state": -0.18, "final_state": 0.09}}], "near_atoms_angstrom": {"Si1": [-0.17, -0.13, 0.77], "F259": [0.17, 0.13, -0.77], "Si11": [0.06, 1.85, 1.99], "Si9": [-2.51, -0.75, 0.91], "Si13": [1.26, -1.61, 1.92], "O227": [2.26, -0.64, -2.27], "O188": [-3.19, -1.35, -0.47], "O234": [1.73, -2.95, -0.96], "O190": [1.86, 2.03, -2.3], "O184": [-1.48, 3.26, -0.5], "Si173": [2.94, 0.83, -2.06], "Si10": [-0.31, 3.64, 0.61], "O178": [3.61, 1.0, -0.58], "Si171": [2.02, -2.25, -2.4], "O206": [-3.0, 1.71, -2.08], "Si29": [-1.8, 1.52, 3.37], "Si30": [-0.46, -2.25, 3.42], "Si19": [-2.39, -2.65, 2.21], "Si18": [-3.64, 0.94, 2.03]}, "PBEsol's initial-state changes of the near atoms' lines, with no hole, eV": {"Si1 2p": 0.8, "Si11 2p": -0.04, "Si9 2p": -0.04, "Si13 2p": -0.01, "O227 1s": -0.18, "O188 1s": 0.01, "O234 1s": -0.03, "O190 1s": -0.12, "O184 1s": 0.0, "Si173 2p": -0.1, "Si10 2p": 0.04, "O178 1s": -0.04, "Si171 2p": -0.07, "O206 1s": -0.03, "Si29 2p": 0.03, "Si30 2p": 0.05, "Si19 2p": 0.01, "Si18 2p": 0.0}}], "agreement_of_the_functionals_on_the_changes": {"margin": 0.1, "all methods": {"on_each_atom's_sign": {"agree": 1, "disagree": 0, "too_close_to_tell": 1}, "on_each_pair's_order": {"agree": 1, "disagree": 0}}, "r²SCAN against HSE06": {"on_each_atom's_sign": {"agree": 1, "disagree": 0, "too_close_to_tell": 1}, "on_each_pair's_order": {"agree": 1, "disagree": 0}, "mean_difference": 0.0, "mean_absolute_difference_as_percent_of_the_mean_size": 1.8, "mean_absolute_difference_in_changes_between_atoms_as_percent_of_their_mean_size": 1.8}, "PBEsol against HSE06": {"on_each_atom's_sign": {"agree": 1, "disagree": 0, "too_close_to_tell": 1}, "on_each_pair's_order": {"agree": 1, "disagree": 0}, "mean_difference": -0.035, "mean_absolute_difference_as_percent_of_the_mean_size": 9.8, "mean_absolute_difference_in_changes_between_atoms_as_percent_of_their_mean_size": 9.8}}, "median minutes for one hole on 32 CPUs, with each functional starting from the last one's orbitals": {"PBEsol": 4.2, "r²SCAN": 5.0, "HSE06": 20.5}, "run_times": ["single points of the ground state in VASP, in PBEsol, then r²SCAN, then HSE06, 2 runs (258 atoms): 1,690 to 2,171 s each on 32 vCPUs (AMD EPYC, Intel Xeon).", "single points with a core hole in VASP, in PBEsol, then r²SCAN, then HSE06, 12 runs (258 atoms): 1,332 to 2,900 s each on 32 vCPUs (AMD EPYC, Intel Xeon)."]}